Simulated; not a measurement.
{"formula": "Pd3Te2", "space_group": "Cmcm", "property": "electron–phonon coupling and superconductivity", "method": {"name": "Harmonic phonons and their coupling to the electrons by linear response in r²SCAN, without spin–orbit coupling, and then the isotropic Eliashberg equations, with an assumed μ* of 0.13, the conventional value (arXiv:cond-mat/9604124), which we take at the phonons' root mean square energy", "program": "dft", "known_error": "In our tests on 39 superconductors it gave 0.3 to 5.5 times the measured transition temperature, and typically 1.3 times, on 20 its λ was typically 1.5 times the value inferred from experiment, and a few metals that hardly superconduct, or don't, got transitions of up to 12 K."}, "notes": ["The mesh of phonons stands for a supercell 12 Å wide. The electrons' smearing of 0.4 eV, with which the phonons were calculated, can hide a weak charge-density wave. For the sums over the Fermi surface, the phonons and their coupling were interpolated onto a much denser mesh.", "With an eighth of the points on the mesh for the Fermi surface, λ comes out within 1%, and the transition within 0.1 K. The full mesh's density of states is within 3% of the converged one. The phonons' own mesh wasn't refined. At q = (0, 0, 0.5), q = (0, 1, 0), q = (0.5, 0.5, 0) and q = (0.5, 0.5, 0.5) in the reciprocal axes of the cell that is given, where a distortion would double the primitive cell, the phonons are merely interpolated, so an instability there could be missed.", "Our own script gets the gap at 0 K, which is Δ and not 2Δ, from the isotropic transition by Mitrović's fit, the coherence length from that gap, and the penetration depth from λ and the plasma energy, as means over directions for a crystal without defects.", "The remaining notes are on the crystal's structure and ground state.", "A real form can lie above another if it is made at high pressure or temperature. DFT can also misrank two forms, as r²SCAN puts rutile above anatase, and hcp Co above bcc."], "structure": {"cell": {"a": 3.895, "b": 12.776, "c": 7.969}, "sites": [["Pd", "4c", 0, 0.4666, 0.25], ["Pd", "8f", 0, 0.3371, 0.5684], ["Te", "4a", 0, 0, 0], ["Te", "4c", 0, 0.2587, 0.25]], "relaxed_in": "r²SCAN", "starting_structure": "a calculated one from the Materials Project"}, "values": {"electron_phonon_coupling_lambda": 0.74, "lambda_by_the_element_that_moves": {"Pd": 0.46, "Te": 0.28}, "three_lowest_branches_share_of_lambda_percent": 26, "most_strongly_coupled_share_of_the_zone_that_gives_half_of_lambda_percent": 46, "superconducting_temperature_K": 2.9, "superconducting_temperature_at_other_mu_star_K": {"0.10": 3.9, "0.16": 2.1}, "superconducting_temperature_anisotropic_K": 3.1, "superconducting_temperature_by_mcmillans_formula_K": 3.1, "superconducting_temperature_by_allen_and_dynes_formula_K": 3.3, "superconducting_gap_meV": 0.46, "gap_spread_percent": 48, "london_penetration_depth_nm": 54, "coherence_length_nm": 150, "sommerfeld_coefficient_with_phonon_enhancement_mJ_per_K2_per_mol_of_formula_units": 11, "states_of_both_spins_at_fermi_level_per_eV_per_atom": 0.52, "plasma_energy_eV": 4.8, "root_mean_square_fermi_speed_1e6_m_per_s": 0.58, "coupling_weighted_logarithmic_mean_phonon_energy_meV": 8.7, "coupling_weighted_root_mean_square_phonon_energy_meV": 10, "lambda_times_mean_square_phonon_energy_meV2": 81, "phonon_energy_below_which_half_of_lambda_lies_meV": 8.7, "highest_phonon_energy_meV": 22}, "ground_state": {"method": "r²SCAN", "program": "dft", "energy_above_hull_meV_per_atom": 63, "magnetic_order": "none"}, "notes_on_the_results": {"notes": ["The anisotropic transition temperature is from equations that let the gap vary over the Fermi surface, and follow the density of states away from the Fermi level. At a quarter of that temperature, the middle 90% of the states at the Fermi level have gaps of 0.35 to 0.57 meV, a spread of 48% of their mean.", "The remaining notes are on the crystal's structure and ground state.", "The crystal lies 63 meV per atom above another structure of this formula, one from OQMD in space group R32."]}, "run_times": {"this_property": ["r²SCAN single point (10 atoms, 48 k-points): 7 s on 4 vCPUs (Intel Xeon 6975P-C).", "r²SCAN single point (10 atoms, 540 k-points): 3 s on one H100 GPU.", "r²SCAN relaxation (10 atoms, 240 k-points, 4 steps): 12 s on 16 vCPUs (AMD EPYC).", "r²SCAN DFPT electron–phonon coupling with its ground state, Boltzmann resistivity and Eliashberg equations (10 atoms, 162 k-points, 6-point q-mesh, 3,072-point fine k- and q-mesh): 45 min on 60 vCPUs (Intel Xeon).", "Together these used 45 vCPU-hours and 3 s of an H100."]}}